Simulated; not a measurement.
{"formula": "LaNiO2", "space_group": "P4/mmm", "property": "relaxed structure and ground state", "method": {"name": "r²SCAN+rVV10", "program": "dft", "in_general": "The crystal is relaxed with density functional theory in a plane-wave PAW code, using r²SCAN+rVV10, with spin. That is r²SCAN, a meta-GGA functional, with the nonlocal rVV10 term for dispersion forces. DFT starts from a learned potential's guess (PET-MAD or PET-OMat) where that lies near the starting structure, and from the starting structure too where the guess goes far. A few collinear magnetic orders are tried wherever a moment survives, and the relaxation keeps the starting symmetry unless such an order lowers it. All this is at 0 K, for perfectly ordered crystals, without zero-point energy, spin–orbit coupling or a Hubbard U.", "caveats": ["In our tests, without rVV10, r²SCAN made most magnetic metals' net moments too large, a few by over half. A weak moment can be several times too large, and even a large one may not be real.", "The ground state's runs didn't search the filling of the open d or f shell, so a state of lower energy, perhaps with a gap, may have been missed."]}, "notes": ["In our tests, without rVV10, r²SCAN made most magnetic metals' net moments too large, a few by over half. A weak moment can be several times too large, and even a large one may not be real."], "values": {"volume_Å3_per_atom": 13.0, "density_g_per_cm3": 7.33, "formation_energy_eV_per_atom": -2.507, "cohesive_energy_eV_per_atom": 6.22, "band_gap_eV": 0.0, "magnetic_order": "antiferromagnetic", "net_spin_moment_μB_per_formula_unit": 0.0, "largest_atomic_spin_moment_μB": 0.97}, "structure": {"cell": {"a": 3.944, "c": 3.343}, "sites": [["La", "1a", 0, 0, 0], ["Ni", "1d", 0.5, 0.5, 0.5], ["O", "2e", 0, 0.5, 0.5]], "relaxed_in": "r²SCAN+rVV10", "starting_structure": "a calculated one from the Materials Project", "before_relaxation": {"space_group": "P4/mmm", "cell": {"a": 4.002, "c": 3.339}, "sites": [["La", "1a", 0, 0, 0], ["Ni", "1d", 0.5, 0.5, 0.5], ["O", "2e", 0, 0.5, 0.5]]}}, "notes_on_the_results": {"notes": ["Relaxed LaNiO₂: space group P4/mmm, 4 atoms in the primitive cell, 13.00 Å³ per atom, 7.33 g/cm³", "Neighbours: La has 8 O at 2.58 Å and 8 Ni at 3.25 Å [LaO₈ cube]. Ni has 4 O at 1.97 Å and 8 La at 3.25 Å. O has 2 Ni at 1.97 Å (180° apart) and 4 La at 2.58 Å. The shortest La–La distance is 3.34 Å and Ni–Ni 3.34 Å.", "Formation energy: −2.507 eV per atom, from double hcp La (space group P6_3/mmc), ferromagnetic fcc Ni (space group Fm-3m) and O₂ molecules.", "Magnetism: antiferromagnetic, with no net moment. Spins are parallel out to 3.34 Å, and opposed in all of the Ni–Ni pairs at 3.94 Å and in all at 5.17 Å. The spins form alternating (110) layers, 2.8 Å apart. The pairs that O bridges at over 140° are Ni–O–Ni at 3.94 Å (180°), all opposed. The moments within atomic spheres, whose radii are about 0.4 of each atom's shortest bond and so grow with it, are Ni ±0.97 μB.", "This is the lowest state found from ten collinear starts. On the structure relaxed from parallel spins, rougher runs with fewer k-points give the states these energies in meV per Ni, by the share of Ni–Ni pairs that are opposed: this order (none at 3.36 Å and all at 3.93 Å), −73; half at 3.36 Å and all at 3.93 Å, −61; all at 3.36 Å and all at 3.93 Å, −61; none at 3.36 Å and half at 3.93 Å, −22; parallel, 0. With each relaxed and with the full k-points, this state lies 75 meV per Ni below parallel spins. The list leaves out further states, from −21 up.", "Band gap (r²SCAN+rVV10): none, as the valence and conduction bands overlap, by at least 0.10 eV. The density of states at the Fermi level, averaged over about 0.1 eV, is 0.10 per eV per atom."]}, "run_times": {"this_calculation": ["r²SCAN+rVV10 single point, 12 runs: from 3 s (4 atoms, 360 k-points, light settings) to 12 s (16 atoms, 128 k-points, spin-polarised, light settings) on 4 vCPUs, summing to 78 s.", "r²SCAN+rVV10 single point, 2 runs (spin-polarised): 6 s (8 atoms, 882 k-points) and 7 s (16 atoms, 128 k-points, light settings) on 16 vCPUs (AMD EPYC).", "r²SCAN+rVV10 relaxation (4 atoms, 686 k-points, spin-polarised, 6 steps): 26 s on 4 vCPUs (Intel Xeon).", "r²SCAN+rVV10 relaxation, 2 runs (spin-polarised, 5 steps): 15 s (4 atoms, 4,056 k-points) and 17 s (8 atoms, 350 k-points) on 16 vCPUs (Intel Xeon).", "r²SCAN+rVV10 single point with band energies, 3 runs (8 atoms, 882 k-points, spin-polarised): from 12 s (bands at 213 k-points) to 40 s (bands at 635 k-points) on 16 vCPUs (Intel Xeon), summing to 66 s.", "Together these used 37 vCPU-minutes."]}}